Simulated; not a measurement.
{"formula": "LiZn2InTe4", "space_group": "I-42m", "property": "band gap", "method": {"name": "HSE06, without phonons or spin–orbit coupling, but for the values that name the coupling", "program": "dft", "known_error": "In our tests on 150 semiconductors to which it gave 1 to 4 eV, HSE06 missed the measured gap by 0.3 eV on average, and was up to about 1 eV too narrow in ionic ones."}, "notes": ["The change that spin–orbit coupling makes to the gap is from HSE06 made self-consistent with it.", "In our tests on 16 gaps under 4 eV, HSE06 with the coupling was 0.2 eV narrower than measured on average, and it can be 1 eV narrower in an ionic crystal."], "values": {"band_gap_eV": 2.26, "gap_type": "direct", "valence_top_at": "Γ", "conduction_bottom_at": "Γ", "least_direct_gap_eV": 2.26, "band_gap_with_spin_orbit_eV": 1.95, "least_direct_gap_with_spin_orbit_eV": 1.95}, "structure": {"cell": {"a": 6.21, "c": 12.496}, "sites": [["Li", "2a", 0, 0, 0], ["Zn", "4d", 0, 0.5, 0.25], ["In", "2b", 0, 0, 0.5], ["Te", "8i", 0.2426, 0.2426, 0.1314]], "relaxed_in": "r²SCAN+rVV10", "starting_structure": "a calculated one from the Alexandria database"}, "ground_state": {"method": "r²SCAN+rVV10", "program": "dft", "energy_above_hull_meV_per_atom": 8, "band_gap_eV": 1.84, "band_gap_with_spin_orbit_eV": 1.57, "magnetic_order": "none"}, "run_times": {"this_property": ["HSE06 single point with band energies (8 atoms, 75 k-points, bands at 3 k-points): 15 s on 16 vCPUs (Intel Xeon).", "HSE06 single point (8 atoms, 16 k-points): 6 s on 16 vCPUs (Intel Xeon).", "HSE06+SOC single point (8 atoms, 16 k-points): 35 s on 16 vCPUs (Intel Xeon).", "Together these used 15 vCPU-minutes."]}}